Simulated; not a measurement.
{"formula": "IrAsP", "space_group": "P2_1", "property": "relaxed structure and formation energy", "method": {"name": "r²SCAN", "program": "dft", "known_error": "On compounds other than oxides and halides in our tests, it missed measured formation enthalpies by 0.06 eV per atom and volumes by 1.6% on average. Its competing phases and elements may have used any of our builds. Put on one zero, their energies agreed within 0.13 meV per atom in nine of ten, but about one magnetic run in fifty ended in another state."}, "notes": ["A learned potential took the relaxation's first steps, and DFT finished it. No distortion of lower symmetry was looked for, except any that an order of spins or orbitals brings, so the crystal may be unstable against one.", "The values with spin–orbit coupling rest on a further run, with no atom moved. All the others leave it out.", "The hull is built from a list of measured and predicted phases of these elements, in the same method. Most of those were relaxed by a learned potential and then loosely by DFT, which in a few left the potential's cell as it was.", "In our tests the cohesive energies of 22 transition metals missed by 0.4 eV per atom on average, and a compound carries its elements' errors in proportion.", "A label such as Ir1 counts that element's sites, in the structure's order.", "The formation energy is relative to fcc Ir, black As (not its usual form) and black P (measured enthalpies usually start from red P or else from white P, which lies higher)."], "values": {"formation_energy_eV_per_atom": -0.68, "energy_above_hull_meV_per_atom": 37, "cohesive_energy_eV_per_atom": 5.14, "band_gap_eV": 0.81, "gap_is_direct": false, "least_direct_gap_eV": 1.47, "density_g_per_cm3": 10.05, "volume_Å3_per_atom": 16.42, "magnetic_order": "none", "formation_energy_with_spin_orbit_eV_per_atom": -0.671, "band_gap_with_spin_orbit_eV": 0.79, "least_direct_gap_with_spin_orbit_eV": 1.45, "dimensions_of_bonding": 3, "is_polar": true, "nearest_neighbours_Å": {"Ir–P": 2.32, "As–P": 2.35}, "neighbours": {"Ir1": "3 P (1 at 2.32, 1 at 2.33 and 1 at 2.41 Å), 3 As (1 at 2.44 and 2 at 2.51 Å) and 1 Ir at 2.92 Å [IrP₃As₃ octahedron, angles 80 to 105°]", "Ir2": "3 P (1 at 2.32 and 2 at 2.41 Å), 3 As (1 at 2.44, 1 at 2.46 and 1 at 2.53 Å) and 1 Ir at 2.92 Å [IrP₃As₃ octahedron, angles 79 to 104°]", "As1": "1 P at 2.35 Å and 3 Ir (2 at 2.44 and 1 at 2.46 Å)", "As2": "1 P at 2.35 Å and 3 Ir (2 at 2.51 and 1 at 2.53 Å)", "P1": "3 Ir (2 at 2.32 and 1 at 2.33 Å) and 1 As at 2.35 Å", "P2": "1 As at 2.35 Å and 3 Ir at 2.41 Å"}, "lowest_mixture_of_other_formulas": [{"formula": "IrAs2", "space_group": "P2_1/c", "share_of_atoms": 0.5, "formation_energy_eV_per_atom": -0.555, "structure_is_from": "the Materials Project"}, {"formula": "IrP2", "space_group": "P2_1/c", "share_of_atoms": 0.5, "formation_energy_eV_per_atom": -0.829, "structure_is_from": "the Materials Project"}], "energy_above_that_mixture_meV_per_atom": 11}, "structure": {"cell": {"a": 5.934, "b": 5.947, "c": 6.034, "beta": 112.25}, "sites": [["Ir", "2a", 0.2196, 0, 0.4676], ["Ir", "2a", 0.2365, 0.5015, 0.9501], ["As", "2a", 0.1643, 0.8801, 0.0631], ["As", "2a", 0.3416, 0.3832, 0.3805], ["P", "2a", 0.162, 0.6332, 0.5663], ["P", "2a", 0.3464, 0.1274, 0.8761]], "relaxed_in": "r²SCAN", "before_relaxation": {"source": "a calculated one from the Alexandria database", "space_group": "P2_1", "cell": {"a": 5.971, "b": 5.989, "c": 6.078, "beta": 112.29}, "sites": [["Ir", "2a", 0.2193, 0, 0.4675], ["Ir", "2a", 0.2373, 0.5006, 0.9491], ["As", "2a", 0.1645, 0.8798, 0.0621], ["As", "2a", 0.3417, 0.3822, 0.3796], ["P", "2a", 0.162, 0.6337, 0.5655], ["P", "2a", 0.347, 0.1284, 0.8747]]}}, "notes_on_the_results": {"notes": ["Through its 3 P, each Ir shares corners with 6 Ir (Ir–P–Ir 78 to 126°). That count leaves out As.", "The crystal lies 37 meV per atom above another structure of this formula, one from Alexandria in space group P2_1/c. That structure has a formation energy of −0.718 eV per atom and 16.5 Å³ per atom, and is listed with 12 atoms in its primitive cell. On its own mesh of k-points, that structure's gap is 1.0 eV in r²SCAN (a full calculation, which looks between those k-points, may find it up to 1 eV narrower, or closed).", "No moments survive from a start with parallel spins.", "The band gap is indirect, from a point near k = (0.41, 0.49, −0.54) to Γ. The least direct gap lies at the zone-boundary point k = (0.5, 0, 0). Here k is in the reciprocal axes of the conventional cell.", "At its size, the gap in r²SCAN is typically 20 to 40% too narrow, by our tests, and can be under half the real one."]}, "run_times": {"relaxation_and_ground_state": ["The learned potential PET-MAD, first guess at the structure, which DFT may not use (12 atoms): 11 s on 4 vCPUs (AMD EPYC).", "r²SCAN single point, 3 runs (12 atoms): from 10 s (72 k-points) to 27 s (192 k-points) on 4 vCPUs (AMD EPYC), summing to 58 s.", "r²SCAN single point (12 atoms, 256 k-points): 15 s on 16 vCPUs (AMD EPYC).", "r²SCAN relaxation (12 atoms, 96 k-points, 6 steps): 14 s on 16 vCPUs (AMD EPYC).", "r²SCAN single point with band energies, 2 runs (12 atoms, 120 k-points): 10 s (bands at 54 k-points) and 19 s (bands at 199 k-points) on 16 vCPUs (AMD EPYC).", "r²SCAN single point with band energies, 3 runs (12 atoms, 120 k-points, bands at 10 k-points): 13 to 21 s each on 4 vCPUs (AMD EPYC), summing to 51 s.", "r²SCAN+SOC single point with band energies (12 atoms, 72 k-points, bands at 14 k-points): 23 s on 16 vCPUs (AMD EPYC).", "Together these used 30 vCPU-minutes."]}}